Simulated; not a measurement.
{"formula": "C14H32B2MnO18", "space_group": "P-1", "property": "band gap", "method": {"name": "HSE06, without phonons or spin–orbit coupling", "program": "dft", "known_error": "In our tests on eight chalcogenides of divalent manganese, HSE06 missed the measured gap by 0.3 eV on average, and was about 1 eV too narrow in the one oxide."}, "notes": ["The least direct gap is taken within one spin.", "Excitations within a partly filled d shell can absorb light far below this gap.", "Coordinates of k are in the reciprocal axes of the conventional cell.", "The remaining notes are on the crystal's structure and ground state.", "r²SCAN+rVV10 can choose the wrong magnetic order, or give one to a crystal that really has none."], "caution": "The crystal's structure or ground state is in some doubt; see the notes after the results.", "structure": {"cell": {"a": 6.556, "b": 9.564, "c": 9.76, "alpha": 98.44, "beta": 92.1, "gamma": 107.3}, "sites": [["Mn", "1a", 0, 0, 0], ["H", "2i", 0.007, 0.8933, 0.3698], ["H", "2i", 0.0736, 0.2867, 0.9565], ["H", "2i", 0.1745, 0.7849, 0.0578], ["H", "2i", 0.1803, 0.2247, 0.2488], ["H", "2i", 0.184, 0.0641, 0.2718], ["H", "2i", 0.1895, 0.3273, 0.5178], ["H", "2i", 0.2114, 0.839, 0.3604], ["H", "2i", 0.2065, 0.3307, 0.7714], ["H", "2i", 0.2354, 0.4395, 0.1857], ["H", "2i", 0.239, 0.0234, 0.5495], ["H", "2i", 0.2842, 0.0464, 0.8084], ["H", "2i", 0.3422, 0.6831, 0.2186], ["H", "2i", 0.3951, 0.1711, 0.6355], ["H", "2i", 0.3636, 0.8027, 0.5875], ["H", "2i", 0.3743, 0.8058, 0.8394], ["H", "2i", 0.4202, 0.1378, 0.943], ["B", "2i", 0.2762, 0.56, 0.3722], ["C", "2i", 0.23, 0.4324, 0.5884], ["C", "2i", 0.2381, 0.4336, 0.7305], ["C", "2i", 0.2764, 0.5645, 0.5332], ["C", "2i", 0.2915, 0.5682, 0.8224], ["C", "2i", 0.3033, 0.5689, 0.975], ["C", "2i", 0.3278, 0.6982, 0.6266], ["C", "2i", 0.3348, 0.7008, 0.7694], ["O", "2i", 0.041, 0.8093, 0.0701], ["O", "2i", 0.1497, 0.1215, 0.2045], ["O", "2i", 0.1636, 0.9258, 0.388], ["O", "2i", 0.2235, 0.4277, 0.2852], ["O", "2i", 0.2475, 0.4475, 0.0202], ["O", "2i", 0.2623, 0.0917, 0.639], ["O", "2i", 0.3067, 0.045, 0.9081], ["O", "2i", 0.3346, 0.6933, 0.3222], ["O", "2i", 0.3682, 0.6934, 0.0564]], "relaxed_in": "r²SCAN+rVV10", "starting_structure": "a measured one from the Crystallography Open Database"}, "values": {"band_gap_eV": 3.5, "gap_type": "indirect, but nearly direct", "valence_top_at": "zone-boundary point k = (0.5, −0.5, 0.5)", "conduction_bottom_at": "Γ", "least_direct_gap_eV": 3.53, "least_direct_gap_at": "zone-boundary point k = (0, 0.5, 0)"}, "ground_state": {"method": "r²SCAN+rVV10", "program": "dft", "energy_above_hull_meV_per_atom": 99, "band_gap_eV": 1.71, "magnetic_order": "ferromagnetic", "kind_of_order_is_decided_in_this_method": false}, "notes_on_the_results": {"notes": ["Both edges belong to the majority spin.", "The remaining notes are on the crystal's structure and ground state.", "Its volume ends 6% smaller than in the measured structure from which it began. The calculation leaves out thermal and zero-point expansion.", "The magnetic order is undecided, since the lowest states are too close to rank with confidence."]}, "run_times": {"this_property": ["HSE06 single point with band energies (67 atoms, 18 k-points, bands at 9 k-points, spin-polarised): 78 s on 32 vCPUs (Intel Xeon)."]}}